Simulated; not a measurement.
{"material": "amorphous Hf₀.₈La₀.₂O₁.₉ on In₂AsP", "family": "amorphous insulators on silicon, germanium and other cubic channels", "design": {"channel": "In2AsP", "host": "Hf", "guest": "La", "share": 0.2, "nitrogen": 0}, "what": "one cell of amorphous Hf₀.₈La₀.₂O₁.₉", "formula": "Hf24La6O57", "method": "Quenched from the melt with the learned potential PET-MAD, which also gave the vibrations, and relaxed with its cell in r²SCAN (our DFT code). The gap with vibrations is from one snapshot, so its difference from the gap at rest is noisy. A gap is at Γ. It passes over one filled level for every 20 anions, and up to as many empty ones that are spread over fewer than ten atoms. The optical permittivity is from r²SCAN in VASP.", "check_against_measurements": {"summary": "This method failed its check, against internal photoemission from one group on 12 channels and photoemission from seven groups on silicon. Between channels, a change in the insulator's conduction edge over the channel's valence edge was 0.68 eV off (root mean square), where 0.5 was allowed and predicting no change gives 0.70. A change of insulator was 0.69 eV off for electrons, against 0.64, and 0.87 for holes, against 0.92. Without silica, both were about twice as far off as predicting no change. Against internal photoemission, the conduction edges of insulators other than silica lay 0.5 eV too low on silicon, on average, and 0.5 eV too high on germanium. Barriers for holes were 0.7 eV too high on average, and Al₂O₃'s and HfO₂'s on silicon 0.9 to 2.3 eV too high. Nine of the alloy channels weren't compared, SiGe among them. The channel's gap, which the barrier for electrons subtracts, is unchecked, as are the density, the permittivity and the bonds.", "properties": {}}, "caveats": ["By our own rule, a cell is partly crystallised if its cations' strongest Bragg peak is over half a perfect crystal's. Glassy ones have 0.15 to 0.4 of it, and some lie between.", "The hybrid's gaps of these glasses can miss those of real films by about 2 eV either way. Silica's is 9.9 eV against a measured 8.9 (Afanas'ev and Stesmans, 2000)."], "quench_ps": 14.1, "partly_crystallised": false, "density_g_cm3": 8.092, "optical_permittivity_zz": 3.993, "gap_ev": {"r2scan": 4.745, "hse06": 5.828, "dielectric_dependent_pbe0": 6.583, "dielectric_dependent_pbe0_with_vibrations": 6.443}, "cations": {"Hf": {"anions_around": 6.042, "median_bond_angstrom": 2.093}, "La": {"anions_around": 7.5, "median_bond_angstrom": 2.565}}, "largest_force_left_ev_angstrom": 0.032, "structure_from_learned_potential": {"lattice_angstrom": [[10.704, 0.0, 0.0], [0.0, 10.704, 0.0], [0.0, 0.0, 10.704]], "sites_fractional": [["O", 0.2045, 0.7255, 0.1633], ["O", 0.1425, 0.6743, 0.4331], ["Hf", 0.1634, 0.5013, 0.366], ["O", 0.316, 0.4434, 0.241], ["Hf", 0.3174, 0.8481, 0.815], ["O", 0.7771, 0.0607, 0.0465], ["Hf", 0.6814, 0.4193, 0.9334], ["O", 0.9982, 0.2582, 0.6506], ["O", 0.4226, 0.9578, 0.6827], ["Hf", 0.6033, 0.1954, 0.4735], ["O", 0.2043, 0.329, 0.4473], ["O", 0.5964, 0.9426, 0.8794], ["Hf", 0.6152, 0.9852, 0.703], ["O", 0.812, 0.5419, 0.2963], ["Hf", 0.8738, 0.8972, 0.0498], ["O", 0.6908, 0.1422, 0.3071], ["O", 0.9299, 0.8552, 0.4764], ["O", 0.4778, 0.4744, 0.6905], ["O", 0.1484, 0.0918, 0.4719], ["O", 0.6475, 0.9938, 0.5061], ["O", 0.5655, 0.275, 0.975], ["O", 0.6828, 0.8377, 0.332], ["O", 0.6232, 0.5314, 0.4665], ["O", 0.2189, 0.6965, 0.8898], ["O", 0.4742, 0.9655, 0.2244], ["Hf", 0.5932, 0.6277, 0.6268], ["Hf", 0.1855, 0.0591, 0.0069], ["La", 0.4051, 0.7826, 0.1246], ["Hf", 0.8977, 0.4664, 0.1427], ["O", 0.8086, 0.0198, 0.7202], ["O", 0.342, 0.1939, 0.0785], ["O", 0.4387, 0.0844, 0.4566], ["Hf", 0.3388, 0.38, 0.5978], ["O", 0.4954, 0.4925, 0.9613], ["O", 0.088, 0.2115, 0.9752], ["O", 0.8973, 0.7587, 0.1761], ["La", 0.5482, 0.0709, 0.0417], ["Hf", 0.8102, 0.9674, 0.4018], ["La", 0.0942, 0.8602, 0.301], ["O", 0.663, 0.581, 0.8113], ["Hf", 0.7169, 0.6931, 0.2127], ["Hf", 0.3699, 0.5608, 0.8353], ["O", 0.3372, 0.5399, 0.4681], ["O", 0.4716, 0.3257, 0.4607], ["O", 0.8408, 0.7983, 0.8926], ["O", 0.9865, 0.5185, 0.9778], ["O", 0.8035, 0.6237, 0.6013], ["O", 0.1883, 0.0298, 0.1965], ["Hf", 0.8299, 0.1734, 0.1885], ["O", 0.0472, 0.9313, 0.0128], ["O", 0.3941, 0.6964, 0.699], ["Hf", 0.0237, 0.2419, 0.4633], ["O", 0.6647, 0.798, 0.6983], ["O", 0.6639, 0.811, 0.076], ["Hf", 0.4134, 0.3666, 0.0767], ["O", 0.7532, 0.3222, 0.5267], ["O", 0.3454, 0.9433, 0.9811], ["O", 0.5382, 0.3583, 0.2161], ["O", 0.4587, 0.7314, 0.9154], ["O", 0.302, 0.2174, 0.6719], ["O", 0.8031, 0.3325, 0.8124], ["O", 0.2042, 0.0157, 0.8037], ["O", 0.5327, 0.6359, 0.2366], ["Hf", 0.6537, 0.7514, 0.8947], ["O", 0.2598, 0.468, 0.984], ["La", 0.3043, 0.165, 0.3048], ["O", 1.0, 0.4447, 0.4625], ["Hf", 0.8163, 0.2045, 0.6766], ["O", 0.3146, 0.8662, 0.3994], ["La", 0.908, 0.8073, 0.6836], ["O", 0.8756, 0.122, 0.491], ["O", 0.743, 0.5582, 0.0604], ["O", 0.2017, 0.8425, 0.6441], ["O", 0.234, 0.4701, 0.7269], ["Hf", 0.2599, 0.0462, 0.625], ["Hf", 0.8169, 0.4913, 0.4774], ["La", 0.0676, 0.3555, 0.8368], ["Hf", 0.143, 0.6018, 0.0391], ["O", 0.9093, 0.0052, 0.2444], ["Hf", 0.5061, 0.9095, 0.3997], ["O", 0.9546, 0.2843, 0.2777], ["O", 0.0724, 0.515, 0.2026], ["O", 0.6197, 0.1743, 0.6625], ["O", 0.4985, 0.7465, 0.4981], ["Hf", 0.4835, 0.485, 0.3392], ["O", 0.8049, 0.323, 0.0721], ["Hf", 0.3016, 0.7296, 0.5274]]}, "structure_after_r2scan": {"lattice_angstrom": [[10.741, -0.096, 0.239], [-0.096, 10.627, -0.268], [0.239, -0.268, 10.852]], "sites_fractional": [["O", 0.2018, 0.7193, 0.1673], ["O", 0.1373, 0.6654, 0.4341], ["Hf", 0.1538, 0.4917, 0.3569], ["O", 0.3085, 0.4432, 0.2361], ["Hf", 0.3117, 0.849, 0.8092], ["O", 0.808, 0.0531, 0.0561], ["Hf", 0.6628, 0.4391, 0.9061], ["O", 0.998, 0.2658, 0.6551], ["O", 0.4259, 0.965, 0.7004], ["Hf", 0.5941, 0.1968, 0.4897], ["O", 0.2038, 0.3355, 0.4565], ["O", 0.6053, 0.9644, 0.8995], ["Hf", 0.6119, 0.0017, 0.7229], ["O", 0.7971, 0.5437, 0.2893], ["Hf", 0.8762, 0.8761, 0.047], ["O", 0.6744, 0.1302, 0.3312], ["O", 0.9146, 0.8686, 0.4665], ["O", 0.4715, 0.4798, 0.6844], ["O", 0.1573, 0.0789, 0.482], ["O", 0.64, 0.9957, 0.5208], ["O", 0.5689, 0.2876, 0.9769], ["O", 0.6786, 0.8416, 0.3253], ["O", 0.6117, 0.5304, 0.4588], ["O", 0.2131, 0.6976, 0.8951], ["O", 0.4787, 0.9885, 0.2351], ["Hf", 0.5858, 0.6361, 0.6206], ["Hf", 0.206, 0.0568, 0.0048], ["La", 0.3925, 0.8139, 0.1289], ["Hf", 0.8884, 0.4746, 0.1299], ["O", 0.8074, 0.0355, 0.718], ["O", 0.3266, 0.1987, 0.0709], ["O", 0.4205, 0.0782, 0.4833], ["Hf", 0.3294, 0.3848, 0.5947], ["O", 0.4799, 0.4952, 0.9506], ["O", 0.0763, 0.2044, 0.0008], ["O", 0.8965, 0.7251, 0.1517], ["La", 0.6153, 0.1253, 0.1048], ["Hf", 0.8001, 0.9862, 0.3921], ["La", 0.0915, 0.8559, 0.3121], ["O", 0.6529, 0.5956, 0.8011], ["Hf", 0.7025, 0.6888, 0.2107], ["Hf", 0.3627, 0.5673, 0.8332], ["O", 0.3347, 0.5381, 0.4643], ["O", 0.4628, 0.3204, 0.4563], ["O", 0.8404, 0.8018, 0.8804], ["O", 0.9889, 0.5079, 0.9692], ["O", 0.7924, 0.6271, 0.5863], ["O", 0.2176, 0.9968, 0.1867], ["Hf", 0.958, 0.1485, 0.1364], ["O", 0.0411, 0.957, 0.027], ["O", 0.3834, 0.6979, 0.6925], ["Hf", 0.0378, 0.2274, 0.4667], ["O", 0.657, 0.8115, 0.6994], ["O", 0.6716, 0.8036, 0.0741], ["Hf", 0.405, 0.3674, 0.0689], ["O", 0.7376, 0.3297, 0.5359], ["O", 0.346, 0.9385, 0.972], ["O", 0.5168, 0.3348, 0.2129], ["O", 0.4549, 0.7362, 0.9072], ["O", 0.2822, 0.2303, 0.6827], ["O", 0.8039, 0.3381, 0.8224], ["O", 0.2049, 0.0203, 0.8118], ["O", 0.524, 0.6278, 0.2311], ["Hf", 0.6432, 0.7746, 0.8906], ["O", 0.2516, 0.4634, 0.9787], ["La", 0.3051, 0.1562, 0.3025], ["O", 0.9819, 0.4214, 0.4342], ["Hf", 0.8132, 0.2177, 0.6746], ["O", 0.3232, 0.8486, 0.3844], ["La", 0.8939, 0.8223, 0.6676], ["O", 0.8737, 0.1346, 0.49], ["O", 0.7289, 0.5331, 0.0518], ["O", 0.2076, 0.8536, 0.6354], ["O", 0.2241, 0.4787, 0.7264], ["Hf", 0.2727, 0.0508, 0.626], ["Hf", 0.8041, 0.488, 0.4636], ["La", 0.0821, 0.3415, 0.8353], ["Hf", 0.1379, 0.5993, 0.0396], ["O", 0.9169, 0.9863, 0.2439], ["Hf", 0.5079, 0.9148, 0.4044], ["O", 0.064, 0.2062, 0.2801], ["O", 0.0607, 0.5069, 0.199], ["O", 0.6147, 0.186, 0.6779], ["O", 0.4979, 0.7538, 0.5002], ["Hf", 0.4759, 0.4777, 0.3351], ["O", 0.8487, 0.2971, 0.1408], ["Hf", 0.3008, 0.7268, 0.5199]]}, "run_times": ["r²SCAN and HSE06 on the channel's crystal in our DFT code (8 atoms): 118 s on 16 vCPUs (AMD EPYC).", "melt, quench and vibrations of the glass with PET-MAD, 6 runs (87 atoms): 775 to 842 s each on 4 vCPUs (Intel Xeon).", "r²SCAN relaxation of the glass in our DFT code, 6 runs (87 atoms): 113 to 552 s each on 16 vCPUs (AMD EPYC, Intel Xeon).", "levels of the glass in our DFT code, once with HSE06 and twice with dielectric-dependent PBE0, 6 runs (87 atoms): 281 to 565 s each on 16 vCPUs (AMD EPYC).", "melt and quench of the insulator on the channel with PET-MAD, 10 runs (245 atoms): 1,143 to 1,489 s each on 16 vCPUs (AMD EPYC).", "r²SCAN relaxation of the stack in our DFT code, 10 runs (245 atoms): 342 to 859 s each on 16 vCPUs (AMD EPYC, Intel Xeon)."]}